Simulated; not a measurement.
{"formula": "Tb2Pd2Pb", "space_group": "P4/mbm", "property": "orbital make-up of the electronic states", "method": {"name": "r²SCAN, with Löwdin's projections of the states", "program": "our DFT code", "known_error": "In our tests on 61 crystals, our DFT code and VASP agreed within 0.05 eV on a centre and 1 point on a share nine times in ten, but another choice of orbitals often changes a share by 10 to 60% of itself, and typically moves a centre by 0.1 eV, or by 0.3 for an early metal's d and 0.7 for a metal's p."}, "notes": ["Our DFT code projects the states on free atoms' orbitals, made orthogonal by Löwdin's method, and our own script averages over energy, so counts and shares are approximate.", "A shell's centre is the mean energy of the middle 80% of its filled states, over all its element's atoms, and its marks are the means around their 10% and 90% points. Its count includes its share of the bonds, so a formally empty shell has one too.", "Energies are from the Fermi level, and states are counted down to −12 eV, or −17 for Tb 5d, Pb 6s and Pb 6p. A shell may have gaps between its marks, so its centre is a mean and needn't be a level. Weight in a distant band can pull a mark far out, and the centre too.", "Densities of states are of both spins, and are converged to about 5%, except beside narrow peaks and in dips. Those at the Fermi level are averaged over about 0.1 eV, so beside a steep edge they take in its tail.", "The rest of the states lies in shells that aren't named, such as most elements' outer s, or in no orbital, as between the atoms. Most metals' empty p shells aren't projected on, so their neighbours' counts and shares take in part of that weight.", "The d shell of Tb is wide enough to take in part of the neighbours' states, so its weight in the filled states and at the Fermi level can be too high.", "These states are calculated without spin–orbit coupling, which would split Pb 6p.", "The remaining notes are on the crystal's structure and ground state.", "Tb is calculated as trivalent, with its 4f electrons held in the core, so their moment and levels are left out. Its PAW file is pslibrary's, regenerated with an added f projector that was set by agreement with VASP.", "The ground state's values with spin–orbit coupling are our DFT code's without it, plus the changes that VASP finds in r²SCAN, since our DFT code can't add it with our PAW files that hold 4f electrons in the core."], "structure": {"cell": {"a": 7.827, "c": 3.659}, "sites": [["Tb", "4g", 0.1731, 0.6731, 0], ["Pd", "4h", 0.3751, 0.8751, 0.5], ["Pb", "2b", 0, 0, 0.5]], "relaxed_in": "r²SCAN", "starting_structure": "a measured one from the Crystallography Open Database"}, "values": {"filled_shells": {"Tb 5d": {"electrons_per_atom": 2.0, "centre_eV": -2.54, "lower_mark_eV": -5.3, "upper_mark_eV": -0.4}, "Pd 4d": {"electrons_per_atom": 9.3, "centre_eV": -3.44, "lower_mark_eV": -4.3, "upper_mark_eV": -2.3}, "Pb 6s": {"electrons_per_atom": 1.5, "centre_eV": -8.93, "lower_mark_eV": -9.8, "upper_mark_eV": -4.6}, "Pb 6p": {"electrons_per_atom": 2.8, "centre_eV": -2.52, "lower_mark_eV": -4.6, "upper_mark_eV": -0.6}}, "states_at_the_fermi_level_per_eV_per_atom": 0.52, "mean_states_per_eV_per_atom_in_ranges_from_the_fermi_level": {"−1.5 to 0 eV": 0.47, "−0.3 to 0 eV": 0.45, "0 to 0.3 eV": 0.59, "0 to 1.5 eV": 0.47}, "shares_at_the_fermi_level_percent": {"Tb 5d": 55, "Pb 6p": 16, "Pd 4d": 10, "Pb 6s": 1, "the rest": 18}, "states_at_the_fermi_level_per_eV_per_atom_of_its_element": {"Tb 5d": 0.71, "Pd 4d": 0.13, "Pb 6s": 0.027, "Pb 6p": 0.42}}, "ground_state": {"method": "r²SCAN", "program": "our DFT code", "energy_above_hull_meV_per_atom": 0, "magnetic_order_without_4f_moments": "none"}, "notes_on_the_results": {"notes": ["Within 1.5 eV of the Fermi level the density of states, per eV and atom and averaged over about 0.1 eV, is highest (0.63) at the upper end of that range. Within 1.5 eV of the Fermi level it is lowest (0.36) at +1.20 eV."]}, "run_times": {"this_property": ["Our DFT code, r²SCAN single point with density of states (10 atoms, 250 k-points, 1,458-point k-mesh for the density of states): 30 s on 16 vCPUs (AMD EPYC)."]}}